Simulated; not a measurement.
{"material": "amorphous SiO₂/largely crystalline HfO₂ with an oxide layer of 75% W and 25% Ge", "family": "dipole layers between amorphous silica and largely crystalline hafnia", "design": {"dopant": "W", "codopant": "Ge", "share": 25}, "added_cations_1e14_per_cm2": {"Ge": 1.81, "W": 5.44}, "method": "Learned potentials made this structure. NEP89 quenched the two films, and PET-MAD relaxed them, and then, with every mass set to 25 u, melted the middle of the stack at 5000 K, held it at 3200 K for 4.5 ps, cooled it to 1400 K in 9 ps and then to 100 K, and relaxed it. r²SCAN at 500 eV (PAW, Γ point, dipole correction) then relaxed it for up to 12 steps, towards 0.12 eV/Å. Atoms tagged 0 stayed where the potentials put them, and those tagged 2 moved as one body. The undoped stacks' and crystalline oxides' values were calculated beforehand in the DFT code, with the same PAW files. A threshold shift is the vacuum step of a blank, which is the same stack with a layer of HfO₂, less this stack's.", "check_against_measurements": "This method missed its check: for six elements, differences between mean shifts were 0.32 V off, where 0.25 was allowed and predicting no change gives 0.44. That supports a large change's direction, and not its size. The other quantities are unchecked. No measured shift was compared for Ge. No measured shift was compared for W.", "limits": "There is no silicon channel, gate metal or fixed charge, and the layer was put at the interface by hand. The potentials have no explicit long-range electrostatics. PET-MAD's energies favour large dipoles more than r²SCAN's do, so it probably exaggerates differences between layers. The slab's free faces can set its gap. The melt's height is fixed by an assumed volume for each oxide, which the added thickness mostly repeats.", "note": "This is one small glass. Its step scatters from glass to glass by 0.6 to 1.2 V, depending on the layer, so only the mean of many is a prediction. A state's shares are as the DFT code divides it among the atoms, and another division would give other shares.", "zero_of_the_shifts": "The blank only adds HfO₂ to HfO₂, which should shift nothing, yet its vacuum step lies 0.26 ± 0.05 V from that of the stack with no layer, for an unknown cause. So the zero of these shifts is unsure by about that much, and those from the blank were mostly more negative than the measured ones.", "threshold_shift_of_all_cells_V": {"mean": -0.291, "standard_error": 0.09, "cells": 120, "mean_from_the_stack_with_no_layer": -0.028}, "r2SCAN": {"vacuum_step_hafnia_less_silica_eV": -2.652, "slab_gap_eV": 3.103, "highest_filled_state_shares": {"Si": 0.02, "O": 0.96, "Hf": 0.0, "W": 0.01, "Ge": 0.0}, "lowest_empty_state_shares": {"Si": 0.0, "O": 0.38, "Hf": 0.05, "W": 0.56, "Ge": 0.0}, "threshold_shift_V": 0.347, "largest_force_left_eV_per_angstrom": 0.105, "dopants": {"Ge": {"effective_coordination_number": 4.37, "oxygen_bond_angstrom": 1.781, "share_of_its_oxygens_on_Si": 0.44, "share_of_its_oxygens_on_Hf": 0.22}, "W": {"effective_coordination_number": 4.64, "oxygen_bond_angstrom": 1.844, "share_of_its_oxygens_on_Si": 0.2, "share_of_its_oxygens_on_Hf": 0.6}}, "Si_O_Si_bridges": 42, "oxygens_on_one_Si": 12, "O_O_bonds": 0}, "structure_from_the_learned_potentials": {"cell_angstrom": [10.5, 10.5, 30.0], "elements": "Si O Si Si Si O O Si O O Si O O O O O Si O Si O O O O Si O Si Si O O O O Si O O O Si Si Si O O O Si Si Si Si O Si O O O O O O Si O O Si O O O O O O O O O Si O O Si O O Hf Hf O O O O Hf O Hf O O O O O O O Hf O O O O Hf Hf O O O Hf Hf O O Hf Hf O O O Hf O O O O O O O Hf Hf O Hf O O O O O O O O Hf O Hf O Hf Hf O O Hf O Hf O Hf O Hf Hf O O W Ge O O O W O O O O O O O W O O Ge O O W O O O O O O O W W", "tags": "000101000001100001110101011000110100001110110110101011000011010011101011212221211122111211212222122122212211221122212211112211121211211221221111111111111111111111111111111111", "positions_angstrom": [[4.517, 4.554, 6.0], [3.075, 4.313, 6.693], [4.161, 9.939, 6.017], [7.941, 6.949, 11.75], [8.043, 7.101, 6.082], [4.284, 0.654, 10.033], [4.951, 3.144, 5.343], [3.866, 0.668, 8.498], [1.1, 3.578, 8.36], [8.564, 9.489, 8.448], [5.426, 1.963, 6.36], [9.972, 0.499, 14.517], [0.408, 4.212, 12.39], [9.339, 2.092, 8.088], [1.422, 2.11, 6.252], [8.844, 5.83, 5.486], [1.598, 0.598, 6.833], [8.034, 7.756, 13.149], [5.656, 0.563, 10.887], [7.847, 7.898, 10.446], [9.036, 8.365, 6.144], [4.216, 5.177, 11.342], [6.899, 2.22, 6.926], [2.646, 6.084, 14.468], [2.257, 0.732, 8.311], [5.179, 6.399, 10.94], [8.103, 9.412, 9.963], [7.51, 6.721, 7.58], [4.508, 1.939, 7.714], [8.569, 0.456, 6.191], [4.058, 5.539, 13.929], [1.66, 8.732, 13.559], [5.689, 4.797, 7.106], [3.444, 9.207, 17.28], [2.621, 10.382, 5.797], [6.006, 6.187, 7.879], [9.541, 4.578, 6.201], [8.461, 1.982, 6.706], [4.487, 7.852, 11.231], [5.634, 6.181, 9.421], [6.744, 10.264, 10.019], [9.264, 9.726, 6.981], [4.274, 4.395, 12.767], [1.508, 3.714, 13.431], [1.624, 3.633, 6.807], [1.605, 9.023, 15.18], [0.436, 1.512, 15.331], [5.227, 0.574, 5.545], [6.496, 6.214, 11.868], [0.638, 4.596, 5.942], [2.949, 3.456, 12.748], [5.017, 7.252, 7.158], [0.286, 9.17, 12.88], [4.4, 8.898, 12.49], [9.304, 4.631, 7.835], [4.519, 5.859, 5.008], [5.155, 7.275, 5.531], [0.322, 10.137, 7.026], [1.979, 7.154, 13.471], [5.304, 10.215, 12.219], [6.736, 7.377, 5.148], [1.622, 4.855, 14.574], [4.384, 8.617, 5.11], [4.37, 9.854, 7.656], [0.682, 5.189, 17.559], [9.616, 3.604, 10.249], [9.474, 4.32, 11.689], [8.979, 3.137, 5.685], [3.398, 4.304, 17.547], [10.008, 3.449, 8.72], [6.17, 2.037, 11.258], [9.128, 5.892, 11.517], [3.684, 2.898, 23.471], [2.121, 6.449, 20.917], [8.928, 1.487, 22.986], [3.686, 1.526, 24.946], [1.937, 4.016, 23.169], [3.95, 7.847, 21.274], [0.186, 2.901, 23.467], [7.313, 2.578, 21.197], [5.369, 1.152, 20.857], [10.01, 2.319, 16.42], [5.433, 1.487, 22.985], [3.682, 6.785, 24.916], [8.975, 4.666, 19.574], [10.157, 7.956, 21.172], [7.082, 0.037, 21.136], [1.94, 9.272, 23.157], [5.413, 6.41, 20.873], [5.474, 10.079, 19.409], [7.185, 4.346, 24.99], [0.288, 5.417, 21.109], [3.681, 4.343, 24.992], [0.188, 8.156, 23.438], [5.433, 5.494, 24.555], [8.933, 4.013, 23.175], [7.202, 9.0, 17.826], [3.691, 9.582, 24.976], [8.938, 0.231, 24.563], [0.152, 9.085, 19.505], [5.433, 4.014, 23.179], [0.187, 4.346, 24.984], [7.188, 8.152, 23.442], [3.741, 3.761, 19.676], [0.184, 6.786, 24.909], [5.43, 6.741, 22.963], [3.704, 2.539, 21.338], [8.946, 6.338, 20.876], [5.442, 9.27, 23.16], [1.937, 6.745, 22.959], [0.135, 2.641, 21.34], [0.25, 1.456, 11.978], [7.182, 1.528, 24.947], [0.189, 9.583, 24.976], [0.187, 1.527, 24.936], [8.9, 1.109, 20.95], [3.689, 8.153, 23.439], [7.182, 6.786, 24.918], [7.054, 3.948, 19.592], [7.288, 5.237, 17.808], [10.207, 10.245, 17.616], [8.334, 7.18, 16.032], [8.929, 6.742, 22.96], [7.192, 9.583, 24.981], [1.94, 10.28, 18.904], [2.017, 4.945, 19.53], [8.406, 7.383, 19.138], [1.936, 5.494, 24.548], [2.906, 9.445, 12.811], [7.182, 2.9, 23.472], [0.233, 0.124, 20.923], [3.618, 8.954, 19.439], [8.934, 5.494, 24.55], [3.615, 0.036, 20.888], [7.134, 5.306, 21.128], [5.44, 0.232, 24.564], [1.941, 1.489, 22.984], [0.29, 3.858, 19.712], [8.937, 9.271, 23.158], [1.94, 0.232, 24.561], [5.634, 3.678, 13.152], [1.951, 1.171, 20.811], [6.746, 7.894, 14.64], [3.741, 5.238, 21.234], [9.327, 2.142, 19.157], [7.05, 9.068, 19.686], [9.366, 1.26, 17.641], [1.846, 8.324, 20.298], [8.309, 3.657, 12.577], [0.911, 8.153, 17.714], [6.615, 0.883, 15.826], [1.946, 2.511, 19.363], [5.351, 4.968, 19.399], [1.631, 0.844, 16.229], [8.739, 9.946, 19.647], [2.775, 6.616, 16.002], [8.052, 0.992, 12.706], [9.262, 9.983, 10.918], [2.359, 5.736, 17.582], [6.912, 2.116, 14.587], [1.142, 2.419, 14.264], [6.967, 2.564, 12.748], [7.608, 1.271, 17.336], [3.162, 6.911, 18.779], [1.747, 9.604, 16.938], [7.143, 7.934, 21.267], [7.026, 9.786, 15.108], [4.973, 0.964, 16.238], [5.021, 8.185, 13.796], [5.434, 2.473, 19.348], [5.73, 7.609, 19.221], [5.822, 7.142, 16.376], [7.288, 6.988, 17.442], [9.719, 0.262, 12.569]]}, "structure_after_r2SCAN": {"cell_angstrom": [10.5, 10.5, 30.0], "elements": "Si O Si Si Si O O Si O O Si O O O O O Si O Si O O O O Si O Si Si O O O O Si O O O Si Si Si O O O Si Si Si Si O Si O O O O O O Si O O Si O O O O O O O O O Si O O Si O O Hf Hf O O O O Hf O Hf O O O O O O O Hf O O O O Hf Hf O O O Hf Hf O O Hf Hf O O O Hf O O O O O O O Hf Hf O Hf O O O O O O O O Hf O Hf O Hf Hf O O Hf O Hf O Hf O Hf Hf O O W Ge O O O W O O O O O O O W O O Ge O O W O O O O O O O W W", "tags": "000101000001100001110101011000110100001110110110101011000011010011101011212221211122111211212222122122212211221122212211112211121211211221221111111111111111111111111111111111", "positions_angstrom": [[4.517, 4.554, 6.0], [3.075, 4.313, 6.693], [4.161, 9.939, 6.017], [8.095, 6.869, 11.787], [8.043, 7.101, 6.082], [4.36, 0.622, 10.021], [4.951, 3.144, 5.343], [3.866, 0.668, 8.498], [1.1, 3.578, 8.36], [8.564, 9.489, 8.448], [5.426, 1.963, 6.36], [10.04, 0.402, 14.608], [0.538, 4.056, 12.445], [9.339, 2.092, 8.088], [1.422, 2.11, 6.252], [8.844, 5.83, 5.486], [1.598, 0.598, 6.833], [8.163, 7.642, 13.218], [5.694, 0.49, 10.934], [8.037, 7.835, 10.493], [9.036, 8.365, 6.144], [4.364, 5.07, 11.454], [6.899, 2.22, 6.926], [2.697, 5.931, 14.611], [2.257, 0.732, 8.311], [5.292, 6.301, 10.988], [8.205, 9.362, 9.995], [7.51, 6.721, 7.58], [4.508, 1.939, 7.714], [8.569, 0.456, 6.191], [4.126, 5.442, 14.053], [1.736, 8.604, 13.717], [5.689, 4.797, 7.106], [3.439, 9.149, 17.482], [2.621, 10.382, 5.797], [6.006, 6.187, 7.879], [9.541, 4.578, 6.201], [8.461, 1.982, 6.706], [4.584, 7.731, 11.35], [5.641, 6.153, 9.432], [6.824, 10.172, 10.137], [9.264, 9.726, 6.981], [4.394, 4.303, 12.886], [1.62, 3.564, 13.513], [1.624, 3.633, 6.807], [1.654, 8.922, 15.34], [0.487, 1.417, 15.43], [5.227, 0.574, 5.545], [6.661, 6.112, 11.834], [0.638, 4.596, 5.942], [3.085, 3.338, 12.869], [5.017, 7.252, 7.158], [0.39, 9.067, 12.987], [4.518, 8.782, 12.6], [9.304, 4.631, 7.835], [4.519, 5.859, 5.008], [5.155, 7.275, 5.531], [0.322, 10.137, 7.026], [2.001, 7.019, 13.659], [5.313, 10.146, 12.261], [6.736, 7.377, 5.148], [1.695, 4.689, 14.68], [4.384, 8.617, 5.11], [4.37, 9.854, 7.656], [0.72, 5.055, 17.798], [9.682, 3.562, 10.273], [9.603, 4.225, 11.744], [8.979, 3.137, 5.685], [3.436, 4.209, 17.753], [10.008, 3.449, 8.72], [6.224, 1.948, 11.365], [9.294, 5.81, 11.613], [3.688, 2.812, 23.671], [2.141, 6.367, 21.121], [8.931, 1.402, 23.186], [3.69, 1.44, 25.146], [1.941, 3.93, 23.369], [3.945, 7.771, 21.459], [0.189, 2.816, 23.666], [7.336, 2.518, 21.392], [5.37, 1.071, 21.063], [10.06, 2.238, 16.513], [5.437, 1.402, 23.185], [3.686, 6.7, 25.116], [8.988, 4.588, 19.784], [10.18, 7.886, 21.403], [7.097, -0.029, 21.34], [1.943, 9.187, 23.357], [5.423, 6.343, 21.059], [5.478, 9.991, 19.624], [7.189, 4.261, 25.19], [0.307, 5.346, 21.294], [3.685, 4.258, 25.191], [0.192, 8.07, 23.637], [5.437, 5.408, 24.755], [8.937, 3.927, 23.374], [7.24, 8.952, 18.029], [3.694, 9.496, 25.175], [8.941, 0.146, 24.763], [0.127, 8.986, 19.687], [5.436, 3.928, 23.379], [0.191, 4.261, 25.184], [7.191, 8.067, 23.642], [3.758, 3.681, 19.896], [0.188, 6.7, 25.109], [5.434, 6.655, 23.163], [3.707, 2.451, 21.544], [8.969, 6.267, 21.072], [5.446, 9.185, 23.36], [1.941, 6.66, 23.159], [0.132, 2.564, 21.524], [0.376, 1.338, 12.096], [7.186, 1.442, 25.147], [0.193, 9.498, 25.175], [0.19, 1.441, 25.136], [8.932, 1.074, 21.131], [3.693, 8.068, 23.639], [7.186, 6.701, 25.118], [7.061, 3.907, 19.787], [7.317, 5.236, 18.042], [10.235, 10.164, 17.77], [8.471, 7.141, 16.254], [8.933, 6.657, 23.16], [7.195, 9.497, 25.181], [1.924, 10.208, 19.109], [2.061, 4.878, 19.74], [8.521, 7.376, 19.348], [1.94, 5.408, 24.748], [3.023, 9.269, 13.006], [7.186, 2.814, 23.672], [0.23, 0.03, 21.118], [3.583, 8.895, 19.622], [8.938, 5.408, 24.75], [3.609, -0.043, 21.082], [7.146, 5.254, 21.322], [5.444, 0.146, 24.764], [1.944, 1.404, 23.184], [0.315, 3.807, 19.873], [8.941, 9.185, 23.358], [1.944, 0.146, 24.761], [5.775, 3.615, 13.273], [1.938, 1.082, 20.989], [6.938, 7.809, 14.756], [3.765, 5.159, 21.457], [9.408, 2.067, 19.303], [7.073, 9.023, 19.897], [9.434, 1.207, 17.77], [1.832, 8.215, 20.451], [8.434, 3.558, 12.629], [0.922, 8.065, 17.885], [6.736, 0.798, 15.921], [1.963, 2.443, 19.564], [5.35, 4.902, 19.598], [1.65, 0.752, 16.384], [8.742, 9.934, 19.815], [2.81, 6.446, 16.158], [8.161, 0.904, 12.777], [9.376, 9.945, 10.948], [2.398, 5.637, 17.772], [7.049, 2.019, 14.677], [1.258, 2.275, 14.364], [7.082, 2.476, 12.82], [7.674, 1.213, 17.464], [3.203, 6.827, 18.954], [1.742, 9.517, 17.096], [7.16, 7.878, 21.468], [7.202, 9.702, 15.226], [5.08, 0.819, 16.286], [5.246, 8.099, 13.87], [5.456, 2.398, 19.569], [5.82, 7.52, 19.408], [5.952, 7.126, 16.494], [7.362, 6.975, 17.624], [9.818, 0.147, 12.638]]}, "run_times": ["melt and quench of 2 cells with the learned potential PET-MAD, 64 runs (174 atoms): 2,269 to 6,109 s each on 4 vCPUs (AMD EPYC, Intel Xeon).", "r²SCAN relaxation, 127 runs (174 atoms): 127 to 1,361 s each on 16 vCPUs (AMD EPYC, Intel Xeon).", "HSE06 single point, 4 runs (174 atoms): 421 to 807 s each on 16 vCPUs (AMD EPYC, Intel Xeon)."]}